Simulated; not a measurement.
{"formula": "BaGe2As2", "space_group": "P4_2mc", "property": "point defect", "of": {"defect": "Ba vacancy", "site": ["Ba", "2a", 0, 0, 0]}, "method": {"name": "HSE06 supercell at one k-point, with the atoms held where r²SCAN+rVV10 left them after a search in PBEsol, and corrected for its size", "program": "VASP 6.6.1, with our DFT code for the band gap and the permittivities, and pydefect 0.10.1 for the correction", "known_error": "This sort of defect wasn't checked systematically, but donors' levels deeper than 0.1 eV were 0.3 eV from measured ones on average, and anion vacancies' 0.5 eV."}, "notes": ["Charges from +2 to −4 were calculated, in a supercell of 60 atoms whose images lie 11.1 Å apart. There, at one mean-value k-point, away from Γ, VASP relaxed 27 defect structures with PBEsol, and then, with r²SCAN+rVV10, the best at each charge that the defect held. A relaxation stops, often at its first step in the second functional, once it is predicted to gain under 4 meV more in the first or 8 meV in the second, and that gain is counted. One that runs out of steps may have up to 50 meV left. The size correction (after Kumagai and Oba) uses a static permittivity of 17 to 21 by axis. Of two sites it is on the one that is lowest at a charge of −2, by 0.63 eV in PBEsol. Its other charges were started only there, and on another site its levels may differ.", "At the higher charges, the vacancy's holes can bond the anions around it in many ways. So further starting structures brought those anions together, or moved one towards the empty site. The most promising new structures, if any, were also relaxed in r²SCAN+rVV10, and count where it finds them clearly lower. A still lower one isn't ruled out.", "A shallow level's depth isn't the hybrid's own, since the model takes its mass and permittivity from the study in r²SCAN."], "caution": "Some of these results are doubtful; see the notes after them.", "values": {"host_band_gap_eV": 0.7, "stable_charges": [0, -1, -2], "transition_levels": [{"charges": "0/-1", "above_valence_band_eV": 0.0, "below_conduction_band_eV": 0.7, "kind": "shallow acceptor"}, {"charges": "-1/-2", "above_valence_band_eV": 0.04, "below_conduction_band_eV": 0.66, "kind": "shallow acceptor"}]}, "structure": {"cell": {"a": 7.815, "c": 8.663}, "sites": [["Ba", "2a", 0, 0, 0], ["Ba", "2c", 0, 0.5, 0.023], ["Ge", "4e", 0.1633, 0.5, 0.6076], ["Ge", "4e", 0.3346, 0.5, 0.3673], ["As", "8f", 0.2307, 0.2457, 0.7555]], "relaxed_in": "r²SCAN+rVV10", "starting_structure": "a measured one from the Crystallography Open Database"}, "ground_state": {"method": "r²SCAN+rVV10", "program": "our DFT code", "energy_above_hull_meV_per_atom": 0, "magnetic_order": "none"}, "notes_on_the_results": {"notes": ["VASP then ran HSE06 on two of the defect's structures and on the perfect cell, with the atoms held. Those are the states that were stable in r²SCAN or might become so, and the hybrid hasn't tested any other charge. The valence-band top is the perfect cell's highest level, moved by r²SCAN's step from its k-point to the true top, and the gap of 0.7 eV is HSE06's by our DFT code.", "As the Fermi level rises through the gap, the defect's charge goes from 0 to −1, then −2. (0/−1) is shallow: no deeper state of its hole was found, and a hydrogen-like model with a calculated band mass of 0.27 free-electron masses binds it by under 0.01 eV. (−1/−2) is shallow: no deeper state of its hole was found, and a hydrogen-like model with a calculated band mass of 0.27 free-electron masses binds it by roughly 0.039 eV. No positive state was found to be stable in the gap.", "Counting from the valence-band top, the study from r²SCAN+rVV10's energies, in the same gap, has (0/−1) shallow, under 0.01 eV from the valence-band top by a hydrogen-like model; (−1/−2) shallow, about 0.039 eV from the valence-band top by a hydrogen-like model.", "At a charge of −2, its 8 nearest As (at first 3.38 to 3.44 Å away) move by under 0.05 Å on average, and its 2 nearest Ba (at first 3.91 Å away) move about 0.3 Å inwards.", "In HSE06 some of the charge is in a band at a charge of −1, so that state is left out.", "These further numbers aren't settled. A state at a charge of −1 isn't counted, since some of the charge is in a band. If it is counted, then by HSE06's own states, at −1 and −2, (−1/−2) lies 0.22 eV inside the valence band. The energy of so spread a hole depends on the cell. At its one k-point, the perfect crystal's highest filled level lies 0.55 eV below the valence-band top, and the hole gains up to 0.08 eV by exchange with itself.", "The remaining notes are on the crystal's structure and ground state.", "In r²SCAN+rVV10, a gap as narrow as this crystal's is often half the real one, or less."]}, "run_times": {"this_property": ["Our DFT code, r²SCAN single point, 2 runs (20 atoms): 18 s (3×3×3 k-mesh) and 43 s (5×5×5 k-mesh) on 4 vCPUs (AMD EPYC).", "Our DFT code, r²SCAN single point with band energies, 2 runs (20 atoms, 48 k-points): 18 s (bands at 16 k-points) and 30 s (bands at 46 k-points) on 16 vCPUs (AMD EPYC).", "Our DFT code, r²SCAN single point with band energies (20 atoms, 32 k-points, bands at 4 k-points): 26 s on 4 vCPUs (AMD EPYC).", "Our DFT code, HSE06 single point with band energies (20 atoms, 32 k-points, bands at 1 k-point): 2.2 min on 32 vCPUs (AMD EPYC).", "Our DFT code, r²SCAN DFPT Γ-point phonons, permittivity and Born charges with their ground state (20 atoms, 5×5×5 k-mesh, further k-points of its own for the field's response): 7.5 min on 16 vCPUs (AMD EPYC).", "pydefect, finite-size charge corrections, 23 runs: 2 to 3 s each on 4 vCPUs, summing to 57 s.", "Its runs, timed or not, include those on the perfect crystal, and the semilocal search for the defect's structures."]}}